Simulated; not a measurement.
{"formula": "Sc3GaTe6", "space_group": "Cmc2_1", "property": "point defect", "of": {"defect": "interstitial H"}, "method": {"name": "DD-RSH-CAM supercell at one k-point, with the atoms held where r²SCAN+rVV10 left them after a search in PBEsol, and corrected for its size", "program": "VASP 6.6.1, with our DFT code for the band gap and the permittivities, and pydefect 0.10.1 for the correction", "known_error": "Hydrogen's levels were 0.13 eV from measured ones on average in eight semiconductors."}, "notes": ["Charges from +1 to −1 were calculated, in a supercell of 60 atoms whose images lie 11.5 Å apart. There, at one mean-value k-point, away from Γ, VASP relaxed twelve defect structures with PBEsol, and then, with r²SCAN+rVV10, the best at each charge that the defect held. A relaxation stops, often at its first step in the second functional, once it is predicted to gain under 4 meV more in the first or 8 meV in the second, and that gain is counted. One that runs out of steps may have up to 50 meV left. The size correction (after Kumagai and Oba) uses a static permittivity of 18 to 20 by axis.", "Only its likeliest places were calculated, so a lower one may have been missed. Only the nearest neighbours are listed, so longer bonds may be left out.", "The remaining notes are on the crystal's structure and ground state.", "Without spin–orbit coupling, a narrow gap in r²SCAN+rVV10 of a compound of Sb, Te, Hg or Tl can be too wide as well as too narrow."], "values": {"host_band_gap_eV": 1.05, "stable_charges": [1, -1], "transition_levels": [{"charges": "+1/-1", "above_valence_band_eV": 0.31, "below_conduction_band_eV": 0.75}]}, "structure": {"cell": {"a": 11.577, "b": 14.314, "c": 6.951}, "sites": [["Sc", "4a", 0, 0.0924, 0], ["Sc", "8b", 0.1815, 0.4036, 0.11], ["Ga", "4a", 0, 0.2938, 0.6392], ["Te", "4a", 0, 0.2793, 0.267], ["Te", "4a", 0, 0.462, 0.7975], ["Te", "8b", 0.1648, 0.039, 0.3017], ["Te", "8b", 0.1721, 0.225, 0.8374]], "relaxed_in": "r²SCAN+rVV10", "starting_structure": "a calculated one from the Alexandria database"}, "ground_state": {"method": "r²SCAN+rVV10", "program": "our DFT code", "energy_above_hull_meV_per_atom": 108, "magnetic_order": "none"}, "notes_on_the_results": {"notes": ["VASP then ran DD-RSH-CAM on two of the defect's structures and on the perfect cell, with the atoms held. Those are the states that were stable in r²SCAN or might become so, and the hybrid hasn't tested any other charge. The valence-band top is the perfect cell's highest level, moved by r²SCAN's step from its k-point to the true top, and the gap of 1.1 eV is DD-RSH-CAM's by our DFT code. These values leave out spin–orbit coupling, which narrows the ground state's gap by 0.07 eV. DD-RSH-CAM's share of exact exchange falls from 100% at short range to 8% at long range, which is the inverse of the crystal's electronic permittivity, and is half way between at 0.4 Å.", "As the Fermi level rises through the gap, the defect's charge goes from +1 to −1. (+1/−1) lies 0.31 eV above the valence-band top and 0.75 eV below the conduction-band bottom. It takes more than one electron at once (negative U), and there the charge 0 lies 0.29 eV higher by a hydrogen-like estimate.", "Counting from the valence-band top, the study from r²SCAN+rVV10's energies, in HSE06's gap of 1.1 eV, has (+1/−1) at 0.23 eV. That puts (+1/−1) 0.83 eV below HSE06's conduction-band bottom.", "At a charge of +1, it has 1 Te at 1.71 Å. At a charge of −1, it has 2 Sc at 1.99 to 2.04 Å."]}, "run_times": {"this_property": ["Our DFT code, r²SCAN DFPT permittivity and Born charges with their ground state (20 atoms, 64 k-points, 240-point k-mesh for the field's response in a reduced basis): 16 min on 16 vCPUs (AMD EPYC).", "Our DFT code, RPA@r²SCAN dielectric matrix at one q-point with its ground state (20 atoms, 2 k-points, 2,402 empty bands, 100 eV screening cutoff): 79 s on 16 vCPUs (AMD EPYC).", "Our DFT code, DD-RSH-CAM single point (20 atoms, 36 k-points): 2.6 min on 32 vCPUs (AMD EPYC).", "Our DFT code, DD-RSH-CAM's screened stand-in single point with band energies (20 atoms, 36 k-points, bands at 3 k-points): 6.7 min on 32 vCPUs (AMD EPYC).", "Our DFT code, r²SCAN single point, 2 runs (20 atoms): 39 s (16 k-points) and 1.7 min (64 k-points) on 4 vCPUs (Intel Xeon).", "Our DFT code, r²SCAN single point with band energies, 2 runs (20 atoms, 48 k-points): 62 s (bands at 20 k-points) and 2.0 min (bands at 67 k-points) on 16 vCPUs (AMD EPYC).", "Our DFT code, r²SCAN single point with band energies, 2 runs (20 atoms): 1.7 min (54 k-points, bands at 4 k-points) and 2.2 min (48 k-points, bands at 7 k-points) on 4 vCPUs (Intel Xeon).", "Our DFT code, HSE06 single point with band energies (20 atoms, 36 k-points, bands at 3 k-points): 5.1 min on 32 vCPUs (Intel Xeon).", "Our DFT code, r²SCAN DFPT Γ-point phonons, permittivity and Born charges with their ground state (20 atoms, 64 k-points, 240-point k-mesh for the field's response in a reduced basis): 1.9 h on 16 vCPUs (AMD EPYC).", "pydefect, finite-size charge corrections, 14 runs: 2 to 3 s each on 4 vCPUs (AMD EPYC), summing to 29 s.", "Its runs, timed or not, include those on the perfect crystal, and the semilocal search for the defect's structures."]}}